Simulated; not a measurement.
{"formula": "BiSc2NbO8", "space_group": "Cmmm", "property": "orbital make-up of the electronic states", "method": {"name": "r²SCAN, with Löwdin's projections of the states", "program": "our DFT code", "known_error": "In our tests on 61 crystals, our DFT code and VASP agreed within 0.05 eV on a centre and 1 point on a share nine times in ten, but another choice of orbitals often changes a share by 10 to 60% of itself, and typically moves a centre by 0.1 eV, or by 0.3 for an early metal's d and 0.7 for a metal's p."}, "notes": ["Our DFT code projects the states on free atoms' orbitals, made orthogonal by Löwdin's method, and our own script averages over energy, so counts and shares are approximate.", "A shell's centre is the mean energy of the middle 80% of its filled states, over all its element's atoms, and its marks are the means around their 10% and 90% points. Its count includes its share of the bonds, so a formally empty shell has one too.", "What a shell has below the lowest energy that is counted, as in the 2s bands of N, O and F, is left out, so its count can be short.", "Energies are from the valence-band top, and states are counted down to −12 eV, or −17 for Bi 6s. A shell may have gaps between its marks, so its centre is a mean and needn't be a level. Weight in a distant band can pull a mark far out, and the centre too.", "The shares of the highest filled and the lowest empty state are means over any states that are degenerate with them. Those within 0.3 eV can differ, since a flatter band nearby can outweigh that state.", "The rest of the states lies in shells that aren't named, such as most elements' outer s, or in no orbital, as between the atoms. Most metals' empty p shells aren't projected on, so their neighbours' counts and shares take in part of that weight.", "The d shell of Sc is wide enough to take in part of the neighbours' states, so its weight in the filled states can be too high.", "These states are calculated without spin–orbit coupling, which would split Bi 6p."], "values": {"filled_shells": {"Bi 6s": {"electrons_per_atom": 1.0, "centre_eV": -9.04, "lower_mark_eV": -9.2, "upper_mark_eV": -7.9}, "Bi 6p": {"electrons_per_atom": 1.0, "centre_eV": -4.46, "lower_mark_eV": -5.2, "upper_mark_eV": -2.7}, "Sc 3d": {"electrons_per_atom": 1.1, "centre_eV": -2.77, "lower_mark_eV": -4.7, "upper_mark_eV": -1.2}, "Nb 4d": {"electrons_per_atom": 2.4, "centre_eV": -3.83, "lower_mark_eV": -5.0, "upper_mark_eV": -2.1}, "O 2p": {"electrons_per_atom": 4.9, "centre_eV": -2.32, "lower_mark_eV": -4.6, "upper_mark_eV": -0.8}}, "shares_within_0.3_eV_of_the_valence_band_top_percent": {"O 2p": 98, "the rest": 1}, "shares_within_0.3_eV_of_the_conduction_band_bottom_percent": {"O 2p": 35, "Bi 6s": 28, "Nb 4d": 26, "Sc 3d": 5, "the rest": 7}, "shares_of_the_highest_filled_state_percent": {"O 2p": 99}, "shares_of_the_lowest_empty_state_percent": {"O 2p": 32, "Bi 6s": 27, "Nb 4d": 26, "Sc 3d": 5, "the rest": 10}}, "structure": {"cell": {"a": 6.667, "b": 6.891, "c": 6.461}, "sites": [["Bi", "2a", 0, 0, 0], ["Sc", "4l", 0, 0.5, 0.258], ["Nb", "2d", 0, 0, 0.5], ["O", "4g", 0.3053, 0, 0], ["O", "4h", 0.2949, 0, 0.5], ["O", "8n", 0, 0.1912, 0.2631]], "relaxed_in": "r²SCAN", "starting_structure": "a calculated one from the Alexandria database"}, "ground_state": {"method": "r²SCAN", "program": "our DFT code", "energy_above_hull_meV_per_atom": 66, "magnetic_order": "none"}, "notes_on_the_results": {"notes": ["The remaining notes are on the crystal's structure and ground state.", "At its size, the gap in r²SCAN is typically 20 to 40% too narrow, by our tests, and can be under half the real one."]}, "run_times": {"this_property": ["Our DFT code, r²SCAN single point with density of states (12 atoms, 180 k-points, 1,296-point k-mesh for the density of states): 13 s on 16 vCPUs (AMD EPYC)."]}}